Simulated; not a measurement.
{"formula": "CaPd8Cu4", "space_group": "I4/mmm", "property": "Bader charges", "method": {"name": "r²SCAN, with Bader's analysis of the density", "program": "our DFT code", "known_error": "In our tests on over 100 crystals, our DFT code's and VASP's mean charges of an element differed by 0.01 e in the median, and by about 0.3 e at most, in perchlorates, where our DFT code's match a calculation with all the electrons."}, "notes": ["Sites are numbered by element in the order of the structure's list, and are given only where an element's atoms differ by 0.05 e or more.", "A Bader charge is not an oxidation state: in a salt it's usually smaller, and in an alloy it also counts how the atoms share the space.", "Our own script averages the atoms' charges, and gives any maximum of the density on a bond between two like atoms of a non-metal or metalloid to those atoms.", "Electrons between the atoms, as in an electride, count as an atom's unless the density has a maximum there."], "structure": {"cell": {"a": 8.874, "c": 4.935}, "sites": [["Ca", "2a", 0, 0, 0], ["Pd", "8i", 0.3497, 0, 0], ["Pd", "8j", 0.2811, 0.5, 0], ["Cu", "8f", 0.25, 0.25, 0.25]], "relaxed_in": "r²SCAN", "starting_structure": "a calculated one from the Alexandria database"}, "values": {"mean_charges_e": {"Ca": 1.44, "Pd": -0.26, "Cu": 0.16}, "charges_of_unlike_sites_e": {"Pd1": -0.19, "Pd2": -0.33}, "mean_basin_volumes_Å3": {"Ca": 12.8, "Pd": 16.9, "Cu": 11.6}}, "ground_state": {"method": "r²SCAN", "program": "our DFT code", "energy_above_hull_meV_per_atom": 6, "magnetic_order": "none"}, "run_times": {"this_property": ["Our DFT code, r²SCAN single point with Bader charges (13 atoms, 500 k-points): 48 s on 4 vCPUs (Intel Xeon)."]}}